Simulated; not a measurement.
{"formula": "C26H32N2", "space_group": "P-1", "property": "orbital make-up of the electronic states", "method": {"name": "r²SCAN+rVV10, with Löwdin's projections of the states", "program": "our DFT code", "known_error": "In our tests on 61 crystals, our DFT code and VASP agreed within 0.05 eV on a centre and 1 point on a share nine times in ten, but another choice of orbitals often changes a share by 10 to 60% of itself, and typically moves a centre by 0.1 eV, or by 0.3 for an early metal's d and 0.7 for a metal's p."}, "notes": ["Our DFT code projects the states on free atoms' orbitals, made orthogonal by Löwdin's method, and our own script averages over energy, so counts and shares are approximate.", "A shell's centre is the mean energy of the middle 80% of its filled states, over all its element's atoms, and its marks are the means around their 10% and 90% points. Its count includes its share of the bonds, so a formally empty shell has one too.", "What a shell has below the lowest energy that is counted, as in the 2s bands of N, O and F, is left out, so its count can be short.", "Energies are from the valence-band top, and states are counted down to −12 eV. A shell may have gaps between its marks, so its centre is a mean and needn't be a level. Weight in a distant band can pull a mark far out, and the centre too.", "The shares of the highest filled and the lowest empty state are means over any states that are degenerate with them. Those within 0.3 eV can differ, since a flatter band nearby can outweigh that state.", "The rest of the states lies in shells that aren't named, such as most elements' outer s, or in no orbital, as between the atoms."], "caution": "The crystal's structure or ground state is in some doubt; see the notes after the results.", "values": {"filled_shells": {"C 2p": {"electrons_per_atom": 2.8, "centre_eV": -5.31, "lower_mark_eV": -9.1, "upper_mark_eV": -2.4}, "H 1s": {"electrons_per_atom": 0.7, "centre_eV": -5.57, "lower_mark_eV": -9.6, "upper_mark_eV": -3.0}, "N 2p": {"electrons_per_atom": 3.4, "centre_eV": -4.02, "lower_mark_eV": -9.1, "upper_mark_eV": -0.1}}, "shares_within_0.3_eV_of_the_valence_band_top_percent": {"N 2p": 49, "C 2p": 36, "H 1s": 10, "the rest": 5}, "shares_within_0.3_eV_of_the_conduction_band_bottom_percent": {"C 2p": 95, "N 2p": 1, "H 1s": 1, "the rest": 4}, "shares_of_the_highest_filled_state_percent": {"C 2p": 52, "N 2p": 37, "H 1s": 7, "the rest": 4}, "shares_of_the_lowest_empty_state_percent": {"C 2p": 95, "H 1s": 1, "the rest": 4}}, "structure": {"cell": {"a": 7.413, "b": 7.858, "c": 8.997, "alpha": 102.52, "beta": 103.04, "gamma": 97.11}, "sites": [["C", "2i", 0.014, 0.2669, 0.2022], ["C", "2i", 0.0141, 0.4653, 0.2501], ["C", "2i", 0.1638, 0.5839, 0.2077], ["C", "2i", 0.198, 0.1316, 0.6697], ["C", "2i", 0.2048, 0.2128, 0.253], ["C", "2i", 0.2448, 0.175, 0.831], ["C", "2i", 0.2805, 0.0018, 0.5864], ["C", "2i", 0.3639, 0.5817, 0.2993], ["C", "2i", 0.3749, 0.0911, 0.9183], ["C", "2i", 0.4078, 0.9195, 0.6661], ["C", "2i", 0.4162, 0.1304, 0.0839], ["C", "2i", 0.4565, 0.4377, 0.221], ["C", "2i", 0.4593, 0.9594, 0.8337], ["H", "2i", 0.0374, 0.7831, 0.9263], ["H", "2i", 0.0353, 0.5069, 0.3786], ["H", "2i", 0.0853, 0.8013, 0.7471], ["H", "2i", 0.1263, 0.5116, 0.8018], ["H", "2i", 0.0979, 0.1964, 0.6049], ["H", "2i", 0.1375, 0.72, 0.2337], ["H", "2i", 0.152, 0.5455, 0.0807], ["H", "2i", 0.183, 0.0683, 0.2306], ["H", "2i", 0.1824, 0.2725, 0.8975], ["H", "2i", 0.2435, 0.9682, 0.4587], ["H", "2i", 0.2639, 0.2659, 0.3812], ["H", "2i", 0.3611, 0.5682, 0.4175], ["H", "2i", 0.4095, 0.5651, 0.6957], ["H", "2i", 0.4557, 0.708, 0.3162], ["H", "2i", 0.4701, 0.8212, 0.6012], ["H", "2i", 0.4952, 0.4732, 0.1194], ["N", "2i", 0.3344, 0.2642, 0.1633]], "relaxed_in": "r²SCAN+rVV10", "starting_structure": "a measured one from the Crystallography Open Database"}, "ground_state": {"method": "r²SCAN+rVV10", "program": "our DFT code", "energy_above_hull_meV_per_atom": 129, "magnetic_order": "none"}, "notes_on_the_results": {"notes": ["The remaining notes are on the crystal's structure and ground state.", "In our tests on crystals of molecules, so narrow a gap in r²SCAN+rVV10 was typically 25 to 40% narrower than HSE06's, which may itself be too narrow."]}, "run_times": {"this_property": ["Our DFT code, r²SCAN+rVV10 single point with density of states (60 atoms, 48 k-points, 448-point k-mesh for the density of states): 1.9 min on 16 vCPUs (AMD EPYC)."]}}